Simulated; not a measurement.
{"formula": "Ca2Ta2O7", "space_group": "C2/m", "property": "point defect", "of": {"defect": "interstitial O"}, "method": {"name": "r²SCAN supercell at one k-point, searched from several starting structures in PBEsol, relaxed in VASP, given its energies by single points in our DFT code, corrected for its size, and set against HSE06's band edges", "program": "VASP 6.6.1 for the supercells' structures, with our DFT code for their energies, our DFT code for the band edges and the permittivity, and pydefect 0.10.1 for the correction", "known_error": "This sort of defect wasn't checked systematically, but donors' levels deeper than 0.1 eV were 0.4 eV from measured ones on average, and anion vacancies' 0.6 eV; formation energies were 0.5 eV off for Schottky and Frenkel pairs, nearly all in halides, and a like calculation of neutral oxygen vacancies was 0.8 eV off. All those tests but the oxygen vacancies' had VASP's energies for the supercells, and not our DFT code's. The cells weren't relaxed again in our DFT code, which would usually change the energies only slightly. A capture's relaxation and emission peak are more sensitive to that."}, "notes": ["Charges from +2 to −2 were calculated, in a supercell of 66 atoms whose images lie 9.7 Å apart. There, at one mean-value k-point, away from Γ, VASP relaxed 16 defect structures with PBEsol, and then, with r²SCAN, the best at each charge that the defect held. A relaxation stops, often at its first step in the second functional, once it is predicted to gain under 4 meV more in the first or 8 meV in the second, and that gain is counted. One that runs out of steps may have up to 50 meV left. The size correction (after Kumagai and Oba) uses a static permittivity of 6.7 to 14.2 by axis.", "The remaining notes are on the crystal's structure and ground state.", "In a wide-gap oxide of Ti, V, Nb, Ta, Mo or W, the gap in r²SCAN is typically 0 to 15% below the measured edge of absorption, by our tests."], "caution": "Some of these results are doubtful; see the notes after them.", "values": {"host_band_gap_eV": 6.25, "stable_charges": [2, 1, 0, -1, -2], "transition_levels": [{"charges": "+2/+1", "above_valence_band_eV": 0.13, "below_conduction_band_eV": 6.12}, {"charges": "+1/0", "above_valence_band_eV": 0.99, "below_conduction_band_eV": 5.26}, {"charges": "0/-1", "above_valence_band_eV": 3.17, "below_conduction_band_eV": 3.07}, {"charges": "-1/-2", "above_valence_band_eV": 3.37, "below_conduction_band_eV": 2.88}], "formation_energy_with_fermi_level_at_valence_band_top_eV": {"+2": 0.53, "+1": 0.66, "0": 1.65, "-1": 4.83, "-2": 8.2}, "formation_energy_with_fermi_level_in_mid_gap_eV": 1.65, "growth_for_these_energies": {"favours_the_defect": "most", "chemical_potentials_from_elements_at_0_K_eV": {"O": -1.1}, "in_equilibrium_with": ["the phases into which the crystal would decompose, in its place", "O₂ gas at 1000 K and 1 bar"]}, "opposite_growth": {"chemical_potentials_from_elements_at_0_K_eV": {"O": -4.54}, "in_equilibrium_with": ["the phases into which the crystal would decompose, in its place", "elemental Ta", "solid Ca₅Ta₄O₁₅ (structure by analogy)", "solid CaTa₂O₆ from the Materials Project"], "adds_to_formation_energy_eV": 3.44}, "unpaired_electrons": {"+2": 0, "+1": 1, "0": 0, "-1": 1, "-2": 0}, "capture_of_a_carrier": {"charge_before": -1, "captures": "hole", "zero_phonon_line_eV": 3.17, "relaxation_energy_eV": 2.21, "mean_phonon_energy_meV": 32, "huang_rhys_factor": 69.6, "classical_barrier_to_nonradiative_capture_eV": 0.1, "emission_peak_if_radiative_eV": 0.96, "emission_width_at_300_K_eV": 0.84}}, "structure": {"cell": {"a": 6.709, "b": 9.698, "c": 5.514, "beta": 100.68}, "sites": [["Ca", "4g", 0, 0.3122, 0], ["Ta", "4i", 0.255, 0, 0.3906], ["O", "2c", 0, 0, 0.5], ["O", "4i", 0.4345, 0, 0.707], ["O", "8j", 0.2265, 0.1588, 0.2055]], "relaxed_in": "r²SCAN", "starting_structure": "a calculated one from the Alexandria database"}, "ground_state": {"method": "r²SCAN", "program": "our DFT code", "energy_above_hull_meV_per_atom": 58, "magnetic_order": "none"}, "notes_on_the_results": {"notes": ["Aligned by the mean electrostatic potential, HSE06's valence-band top lies 0.72 eV below r²SCAN's, and its conduction-band bottom 0.41 eV above r²SCAN's, whose gap is 5.12 eV with the supercell's settings. These values leave out spin–orbit coupling, which narrows the ground state's gap by 0.05 eV. Unless it is said below, a deep level stays put while those edges move, so its depth changes by that edge's shift.", "The formation energies and levels are from single points in our DFT code with r²SCAN, at the same k-point, on the structures that VASP relaxed: the perfect cell's and the defect's at charges of +2, +1, 0, −1 and −2. The elements' energies are our DFT code's too, as the chemical potentials are. The structures, the spins, the orbitals that decide which states count and the relaxation that follows a capture are VASP's. So are r²SCAN's own gap and band edges above, and the energy by which the perfect crystal traps a carrier, which therefore compares only roughly with the energies here.", "At a charge of −2, it has 2 Ta at 2.13 Å, and 2 O atoms have moved 0.8 to 0.9 Å away from it. At a charge of −1, with one unpaired electron and 91% of the atoms' spin on two O, it has 1 Ta at 2.03 Å, 1 O at 2.11 Å and 2 Ca at 2.42 to 2.47 Å, and one O atom has moved 1.2 Å away from it. At a charge of 0, it has 1 O at 1.53 Å, and one O atom has moved 0.9 Å away from it. At a charge of +1, with one unpaired electron and 85% of the atoms' spin on two O, it has 1 O at 1.40 Å. At a charge of +2, it has 2 O at 1.46 to 1.49 Å.", "These energies put the crystal 49 meV per atom above its competing phases of other formulas, so it is taken as level with them, which narrows the chemical potentials' range or fixes them. From its element at 0 K, whatever else that would form, it costs 1.10 eV less.", "At a charge of −1 the defect can capture a hole from the valence-band top, which frees 3.17 eV. The atoms then move, by 3.7 amu^½ Å in mass-weighted distance, and give 2.21 eV to phonons, so the emission peaks at 0.96 eV. Of that relaxation, 0.34 eV is the correction for the cell's size, mostly for the ions' polarisation beyond it. The motion and its forces are only those within the cell. By the forces that set off that motion, the phonons' mean energy is 32 meV, and so the Huang–Rhys factor is 70. That makes the band 0.62 eV wide at half its height in the cold, and 0.84 eV at 300 K. The two states' parabolas cross 0.10 eV up, which is the classical barrier to capture without light. Any error in HSE06's gap passes into these energies. Stiff modes rule the phonons' mean energy, so the Huang–Rhys factor is a lower bound. The hole is taken from its band's edge, though by this method it first traps itself in this crystal, by 0.75 eV, which would lower the zero-phonon line by as much. In our tests in GaN, this method's emission peaks were 0.15 to 0.9 eV too low.", "That near the valence-band top, and at so high a charge, (+2/+1) may not lie in the gap at all, given the error of the correction for the cell's size.", "O₂ is taken as no richer than at 1000 K and 1 bar, and all else is at 0 K. With the Fermi level less than 2.15 eV below the conduction-band bottom its energy is below zero, so it would form until it had pushed the Fermi level back.", "The level (+2/+1) lies inside r²SCAN's own valence band, and would leave the gap if it moved with that edge to HSE06's. By this method, the last hole at a charge of +2 is bound hardly more deeply, if at all, than one that traps itself in the perfect crystal, which gains 0.75 eV with its self-interaction avoided. So it may belong or pass to the host, and that charge may not be stable. The charge −1 is stable by only 0.10 eV, which is within this method's error, so it may not be stable at all. Each charge's spin was chosen at a k-point that splits degenerate levels, and in PBEsol unless another came close there, so a higher one may be the true one. Only its likeliest places were calculated, so a lower one may have been missed. Only the nearest neighbours are listed, so longer bonds may be left out. In such a compound of Ta, HSE06's gap may be too wide as well as too narrow, and the levels' depths err with it. The edges' error also passes into the formation energies of charged states, and of those with a shallow or localised carrier.", "The remaining notes are on the crystal's structure and ground state.", "The crystal lies 58 meV per atom above another structure of this formula, one built by analogy with a form of Ca₂Nb₂O₇, in space group P2_1.", "Another structure of this formula, a measured one (COD 1001177) in space group Fd-3m, lies 42 meV per atom below the crystal."]}, "run_times": {"this_property": ["Our DFT code, r²SCAN single point (11 atoms, 60 k-points): 6 s on 4 vCPUs (AMD EPYC).", "Our DFT code, HSE06 single point with band energies (11 atoms, 30 k-points, bands at 7 k-points): 57 s on 16 vCPUs (AMD EPYC).", "Our DFT code, r²SCAN single point with band energies (11 atoms, 135 k-points, bands at 4 k-points): 7 s on 4 vCPUs (AMD EPYC).", "Our DFT code, r²SCAN DFPT Γ-point phonons, permittivity and Born charges with their ground state (11 atoms, 60 k-points, further k-points of its own for the field's response): 20 s on 16 vCPUs (AMD EPYC).", "pydefect, finite-size charge corrections, 18 runs: 2 to 4 s each on 4 vCPUs, summing to 48 s.", "Our DFT code, r²SCAN single point, 6 runs (1 k-point): from 39 s (66 atoms) to 2.5 min (67 atoms, spin-polarised, charged cell) on 4 vCPUs (Intel Xeon), summing to 8.5 min.", "Its runs, timed or not, include those on the perfect crystal, and any on an element, but not those behind its hull of competing phases."]}}